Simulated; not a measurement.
{"formula": "Ba4TiSb4", "space_group": "P4_2/nmc", "property": "point defect", "of": {"defect": "Sn on Sb's site"}, "method": {"name": "r²SCAN+rVV10 supercell at one k-point, searched from several starting structures in PBEsol, corrected for its size, and set against HSE06's band edges", "program": "VASP 6.6.1, with our DFT code for the band edges and the permittivity, and pydefect 0.10.1 for the correction", "known_error": "Twenty-four acceptors' levels were 0.26 eV from measured ones on average, and mostly too deep; formation energies were 0.5 eV off for Schottky and Frenkel pairs, nearly all in halides, and a like calculation of neutral oxygen vacancies was 0.8 eV off."}, "notes": ["Charges from +3 to −1 were calculated, in a supercell of 54 atoms whose images lie 10.0 Å apart. There, at one mean-value k-point, away from Γ, VASP relaxed 17 defect structures with PBEsol, and then, with r²SCAN+rVV10, the best at each charge that the defect held. A relaxation stops, often at its first step in the second functional, once it is predicted to gain under 4 meV more in the first or 8 meV in the second, and that gain is counted. One that runs out of steps may have up to 50 meV left. The size correction (after Kumagai and Oba) uses a static permittivity of 16.5 to 17.0 by axis.", "Each charge's spin was chosen at a k-point that splits degenerate levels, and in PBEsol unless another came close there, so a higher one may be the true one. Only the nearest neighbours are listed, so longer bonds may be left out.", "The remaining notes are on the crystal's structure and ground state.", "Without spin–orbit coupling, a narrow gap in r²SCAN+rVV10 of a compound of Sb, Te, Hg or Tl can be too wide as well as too narrow.", "With spin–orbit coupling a gap in r²SCAN+rVV10 is usually too narrow, so it needn't be nearer the real one than the gap without."], "caution": "Some of these results are doubtful; see the notes after them.", "values": {"host_band_gap_eV": 1.09, "stable_charges": [1, 0, -1], "transition_levels": [{"charges": "+1/0", "above_valence_band_eV": 0.17, "below_conduction_band_eV": 0.91}, {"charges": "0/-1", "above_valence_band_eV": 0.65, "below_conduction_band_eV": 0.44}], "formation_energy_with_fermi_level_at_valence_band_top_eV": {"+3": 1.47, "+2": 1.44, "+1": 1.2, "0": 1.38, "-1": 2.03}, "formation_energy_with_fermi_level_in_mid_gap_eV": 1.38, "growth_for_these_energies": {"favours_the_defect": "most", "chemical_potentials_from_elements_at_0_K_eV": {"Sn": -0.17, "Sb": -0.5}, "in_equilibrium_with": ["the phases into which the crystal would decompose, in its place", "solid Ti₁₀Sb₇ (structure by analogy)", "solid TiSb from the Materials Project", "solid Ti₆Sn₅ from the Materials Project"]}, "unpaired_electrons": {"+1": null, "0": 1, "-1": 0}, "capture_of_a_carrier": {"charge_before": -1, "captures": "hole", "zero_phonon_line_eV": 0.65, "relaxation_energy_eV": 0.18, "mean_phonon_energy_meV": 20, "huang_rhys_factor": 8.8, "classical_barrier_to_nonradiative_capture_eV": 0.31, "emission_peak_if_radiative_eV": 0.47, "emission_width_at_300_K_eV": 0.23}}, "structure": {"origin_choice": 2, "cell": {"a": 9.975, "c": 7.267}, "sites": [["Ba", "8g", 0.25, 0.0228, 0.5653], ["Ti", "2a", 0.75, 0.25, 0.75], ["Sb", "8g", 0.25, 0.5249, 0.0484]], "relaxed_in": "r²SCAN+rVV10", "starting_structure": "a calculated one from the Alexandria database"}, "ground_state": {"method": "r²SCAN+rVV10", "program": "our DFT code", "energy_above_hull_meV_per_atom": 17, "magnetic_order": "none"}, "notes_on_the_results": {"notes": ["Aligned by the mean electrostatic potential, HSE06's valence-band top lies 0.16 eV below r²SCAN+rVV10's, and its conduction-band bottom 0.13 eV above r²SCAN+rVV10's, whose gap is 0.79 eV with the supercell's settings. These values leave out spin–orbit coupling, which narrows the ground state's gap by 0.15 eV. Unless it is said below, a deep level stays put while those edges move, so its depth changes by that edge's shift.", "At a charge of −1, it has 1 Ti at 2.67 Å and 6 Ba at 3.54 to 3.71 Å, where Sb had 1 Ti at 2.68 Å and 6 Ba at 3.54 to 3.79 Å. At a charge of 0, with one unpaired electron and 48% of the atoms' spin on one Sn, it has 1 Ti at 2.70 Å and 6 Ba at 3.56 to 3.72 Å, where Sb had 1 Ti at 2.68 Å and 6 Ba at 3.54 to 3.79 Å. At a charge of +1, with two unpaired electrons and 44% of the atoms' spin on one Sn, it has 1 Ti at 2.73 Å and 6 Ba at 3.62 to 3.80 Å, where Sb had 1 Ti at 2.68 Å and 6 Ba at 3.54 to 3.79 Å.", "At a charge of +3 it or the atoms near it can rearrange, but the best such structure that was found misses being stable by 0.27 eV where it comes nearest: it has 1 Ti at 2.83 Å, 2 Sb at 3.01 to 3.07 Å and 3 Ba at 3.43 to 3.73 Å, where Sb had 1 Ti at 2.68 Å and 6 Ba at 3.54 to 3.79 Å (of which 3 Ba are now 4.26 to 5.16 Å away), and lies 1.6 Å off the site, and one Ba atom has moved 0.9 Å away from the defect's site.", "These energies put the crystal 17 meV per atom above its competing phases of other formulas, which is within the functional's error, so it is taken as level with them, which narrows the chemical potentials' range or fixes them.", "At a charge of −1 the defect can capture a hole from the valence-band top, which frees 0.65 eV. The atoms then move, by 2.7 amu^½ Å in mass-weighted distance, and give 0.18 eV to phonons, so the emission peaks at 0.47 eV. Of that relaxation, 0.05 eV is the correction for the cell's size, mostly for the ions' polarisation beyond it. The motion and its forces are only those within the cell. By the forces that set off that motion, the phonons' mean energy is 20 meV, and so the Huang–Rhys factor is 8.8. That makes the band 0.14 eV wide at half its height in the cold, and 0.23 eV at 300 K. The two states' parabolas cross 0.31 eV up, which is the classical barrier to capture without light. Any error in HSE06's gap passes into these energies. Stiff modes rule the phonons' mean energy, so the Huang–Rhys factor is a lower bound. In our tests in GaN, this method's emission peaks were 0.15 to 0.9 eV too low.", "The spin isn't settled, since with no unpaired electrons the charge of +1 lies only about 0.11 eV higher than with two.", "The remaining notes are on the crystal's structure and ground state.", "Another structure of this formula, one built by analogy with a form of Ba₄TiAs₄, in space group P-43n, lies 17 meV per atom below the crystal."]}, "run_times": {"this_property": ["Our DFT code, r²SCAN single point, 2 runs (18 atoms): 16 s (16 k-points) and 27 s (54 k-points) on 4 vCPUs (AMD EPYC).", "Our DFT code, r²SCAN single point with band energies, 3 runs (18 atoms, 54 k-points): from 12 s (bands at 9 k-points) to 19 s (bands at 38 k-points) on 16 vCPUs (AMD EPYC), summing to 43 s.", "Our DFT code, HSE06 single point with band energies (18 atoms, 36 k-points, bands at 5 k-points): 5.9 min on 32 vCPUs (Intel Xeon).", "Our DFT code, r²SCAN single point with band energies (18 atoms, 36 k-points, bands at 4 k-points): 32 s on 4 vCPUs (Intel Xeon).", "Our DFT code, r²SCAN DFPT Γ-point phonons, permittivity and Born charges with their ground state (18 atoms, 54 k-points, further k-points of its own for the field's response): 1.8 min on 16 vCPUs (AMD EPYC).", "pydefect, finite-size charge corrections, 25 runs: 2 to 4 s each on 4 vCPUs, summing to 59 s.", "Its runs, timed or not, include those on the perfect crystal, and any on an element, but not those behind its hull of competing phases."]}}